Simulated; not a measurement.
{"formula": "Y2GaAl", "space_group": "P2_1/m", "property": "magnetic moments under pressure", "method": {"name": "r²SCAN, from cells of slightly less and more volume with the shape and atoms relaxed, at 0 K", "program": "dft", "known_error": "In our tests of r²SCAN on three strongly magnetic metals, the net moment's fall with pressure was within 12% of the measured one in two of them, but three times too small in YFe₂, and in 29 crystals whose d ln m/d ln V was 1 or more, another meta-GGA found no magnetic order in half, and typically differed by a factor of two in the rest."}, "caution": "The crystal's structure or ground state is in some doubt; see the notes after the results.", "structure": {"cell": {"a": 5.925, "b": 4.112, "c": 8.544, "beta": 108.5}, "sites": [["Y", "2e", 0.2054, 0.25, 0.4256], ["Y", "2e", 0.7151, 0.25, 0.9335], ["Ga", "2e", 0.1421, 0.25, 0.787], ["Al", "2e", 0.6419, 0.25, 0.2853]], "relaxed_in": "r²SCAN", "starting_structure": "a calculated one from the Alexandria database"}, "values": {"log_moment_slope_with_log_volume": -0.44, "hydrostatic_bulk_modulus_GPa": 68.0}, "ground_state": {"method": "r²SCAN", "program": "dft", "energy_above_hull_meV_per_atom": 4, "magnetic_order": "ferromagnetic"}, "notes_on_the_results": {"notes": ["With 2% less and more volume (steps of 0.02 in ln V), and the shape and atoms relaxed, in the same magnetic order, the pressure changes by +1.41 and −1.31 GPa, which is a bulk modulus of 68.0 GPa. Each 1% of volume changes a by 0.31%, b by 0.32% and c by 0.35%, and the angles too.", "The integral of the spin density's size, which is 0.17 μB per atom, changes by +0.85% when squeezed and by −0.89% when stretched, so d ln m/d ln V is −0.44. The net moment changes by +0.008 and −0.008 μB per formula unit.", "The remaining notes are on the crystal's structure and ground state.", "DFT often gives a metal weak moments that the real one lacks, so this one's may not be real."]}, "run_times": {"this_property": ["r²SCAN relaxation in a fixed cell, 9 runs (8 atoms, 420 k-points, spin-polarised): from 20 s (2 steps) to 56 s (3 steps) on 16 vCPUs, summing to 6.3 min."]}}